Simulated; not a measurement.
{"fragment": "I", "formula": "I", "covered_by": "PhEt*, 2 in the cell, or 1.3 a nm²", "abbreviations": {"PhEt": "ethylbenzene, C8H10"}, "face": "Ru(0001)", "about": "Part of a network of reactions for the thermal atomic layer deposition of Ru on itself. The slab was cut from the crystal at rev-vdW-DF2's lattice (a = 2.711, c = 4.276 Å), and is 6.4 Å thick, with its lowest 50% of atoms held. In rev-vdW-DF2's tests of this slab with Cl, CO and an adatom, a finer k-mesh than the energies' moved an energy of adsorption by up to 0.01 eV (0.5%), a wider cell (where the site was the same) by 0.01 eV (0.6%), and more held layers by 0.07 eV (3.3%), where the percentages are of those energies' mean size.", "method": "Plane-wave PAW DFT in our DFT code. rev-vdW-DF2 made the structures and vibrations, from starts that learned potentials proposed, and r²SCAN+rVV10, optB88-vdW and RPBE are single points on those structures. optB88-vdW is close kin to rev-vdW-DF2, so their agreement shows little. RPBE has no dispersion, so it binds large fragments too weakly, to the slab and to each other. A star marks what is adsorbed. Energies are electronic, with no zero-point energy unless they say so. PET-MAD ran with D3 dispersion. The slab is Ru100, with its lowest 50 atoms held, in a cell of 1.59 nm² by 25 Å, with a dipole correction. Its k-mesh is 2×2 shifted for structures and 3×3 shifted for energies, which are extrapolated from a Gaussian smearing of 0.2 eV. Each energy had a search for lower electronic states. rev-vdW-DF2's also tested for a magnet, and the other methods have spin only where it found one. In a bond or a structure the slab's atoms are marked (s) and the layer's (l), and z is from the slab's highest atom under the layer alone. Atoms count as bonded within 1.22 times the sum of their covalent radii plus 0.1 Å, and hollows of different stacking aren't told apart. Wavenumbers are with the slab held still, so by the reduced mass the stretch of a bond to one of its atoms is too low, by up to about half where that atom is much the lighter. The layer is held still too, so the stretch of a heavy atom's bond to one of its light atoms can be several times too low. The layer's copies are spectators, and whatever the equation names is added to them. Every structure has that same count, which stay whole on the slab but are arranged anew, and its energy is taken against the layer alone, as its own search arranged it, which needn't be the lowest way. What is added can squeeze the spectators into the rest of a small cell, which can cost more than on a wide face at this coverage. Only a metal atom that is added, bare or in a complex, may bond to spectators, and not if one of its ligands is their like. Any other bond to one counts as another species, and so as another step. Whether such a layer would form, or last at a process's temperature, isn't tested here.", "the_layer_alone_in_rev-vdW-DF2": {"copies_by_their_bonds": {"C to 1 Ru (×5)": 2}}, "known_errors": ["Against 9 binding energies of H, O and small molecules on Ru, Rh and Ir, derived from measurements, the mean absolute error was 0.33 eV (29% of the mean size) in rev-vdW-DF2, 0.49 (43%) in r²SCAN+rVV10, 0.33 (29%) in optB88-vdW and 0.29 (25%) in RPBE. In rev-vdW-DF2, all of them were too strong. RPBE's error is mostly that of NH₃ and two alkanes, which it binds too weakly or not at all. In rev-vdW-DF2, 7 differences between them of over 0.2 eV (0.61 on average) were 25% off, and 100% had the right sign. So rev-vdW-DF2 missed our pass mark (0.2 eV and 25%, with differences under 50% off and 85% right in sign). Trends between faces are barely tested. No measured case had a halogen, a precursor or a large ligand, or was on Mo or a compound.", "That check is of clean faces. Among spectators only two values were checked, water's binding among O on Ru and CO's barrier to burning among O on Rh (with 0.44 of a layer, against the measured 0.5), and the mean absolute error was 0.18 eV (20% of the mean size) in rev-vdW-DF2, 0.33 (37%) in r²SCAN+rVV10, 0.18 (21%) in optB88-vdW and 0.27 (30%) in RPBE. These are too few for a pass.", "A lower arrangement may exist. A fragment that is no step's reactant has seldom had such a start.", "Of 161 random states and tops on covered faces, a search twice as long from another seed found one lower by over 0.1 eV for 29 (18%), by 1.12 eV at most, and only a higher one for 25. It found one for 1 of the 2 that had none.", "In 14 random cases with no spin in the narrower cells, VASP's r²SCAN+rVV10 gave the saddles' heights over their two ends within 0.008 eV of this program's on average (1.0% of their mean size), and 0.04 eV at worst."], "search": "The learned potential PET-MAD relaxed 73 starts, and then 32 changes to the lowest. Some were set aside, as it bonded to a spectator (2 starts). Another learned potential relaxed the lowest again. DFT relaxed 4 of the proposed structures.", "reaction": "I(g) → I*", "its_energy_eV": {"covered": {"rev-vdW-DF2": -3.54, "r²SCAN+rVV10": -3.74, "optB88-vdW": -3.47, "RPBE": -2.8, "range": "0.94 eV, 28% of their mean size (0.27 eV without RPBE)", "signs": "agree"}, "clean": {"rev-vdW-DF2": -3.7, "r²SCAN+rVV10": -3.9, "optB88-vdW": -3.61, "RPBE": -2.98}}, "rise_from_the_clean_face_eV": {"rev-vdW-DF2": 0.16, "r²SCAN+rVV10": 0.16, "optB88-vdW": 0.14, "RPBE": 0.18, "range": "0.04 eV, 25% of their mean size (0.02 eV without RPBE)", "signs": "agree"}, "in_rev-vdW-DF2": {"bonded": "I to 3 Ru", "bonded_on_the_clean_face": "I to 3 Ru", "bonds_to_the_slab_Å": {"I1–Ru(s)": [2.72, 2.74, 2.75]}, "bader_charge_e": -0.2, "work_function_eV": {"the_layer_alone": 3.92, "with_it": 3.83}, "wavenumbers_cm-1": "62 66 123", "to_the_nearest_spectators_Å": ["I1–H(l) 3.58", "I1–H(l) 4.70"], "structure_Å": "I1 0.00 0.00 2.18; Ru(s) -1.41 -0.76 -0.04; Ru(s) 1.36 -0.77 -0.05; Ru(s) -0.03 1.62 -0.04; H(l) 3.26 1.44 2.52; H(l) 1.27 4.53 2.31"}, "notes": ["Some of the clean face's values are from a cell of another width."], "run_times": ["a search for a fragment's layers with the learned potential PET-MAD (208 atoms): 3,954 s on 16 vCPUs (AMD EPYC).", "anneals by molecular dynamics, and relaxations with a learned potential, and not DFT (136 atoms): 114 s on one shared H100.", "relaxations with a learned potential, and not DFT, 2 runs (136 to 137 atoms): 2 s each on one shared H100.", "rev-vdW-DF2 relaxation of a slab in our DFT code, 8 runs (136 to 137 atoms): 252 to 839 s each on 16 vCPUs (AMD EPYC, Intel Xeon).", "rev-vdW-DF2 single point on a slab in our DFT code, with a search for lower electronic states, 3 runs (136 to 137 atoms): 80 to 999 s each on 16 vCPUs (AMD EPYC).", "a search for a fragment's poses with the learned potential PET-MAD (101 atoms): 86 s on 16 vCPUs (Intel Xeon).", "a search for a fragment's poses among spectators with the learned potential PET-MAD (137 atoms): 379 s on 16 vCPUs (AMD EPYC).", "r²SCAN+rVV10 single point on a slab in our DFT code, with a search for lower electronic states, 2 runs (136 to 137 atoms): 437 to 845 s each on 16 vCPUs (AMD EPYC, Intel Xeon).", "optB88-vdW single point on a slab in our DFT code, with a search for lower electronic states, 2 runs (136 to 137 atoms): 120 to 277 s each on 16 vCPUs (AMD EPYC, Intel Xeon).", "RPBE single point on a slab in our DFT code, with a search for lower electronic states, 2 runs (136 to 137 atoms): 91 to 109 s each on 16 vCPUs (AMD EPYC).", "rev-vdW-DF2 force constants of an adsorbate by finite differences in our DFT code (137 atoms): 362 s on 16 vCPUs (Intel Xeon)."]}